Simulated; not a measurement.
{"formula": "RbTl2YI6", "space_group": "R3", "property": "electric field gradients and quadrupole couplings", "method": {"name": "r²SCAN+rVV10", "program": "dft", "known_error": "In our tests on 74 crystals, 83 quadrupole couplings of various elements lay typically 10% from the measured ones, and within 25% four times in five, though small ones can be far off."}, "notes": ["The gradients are for atoms at rest. Vzz is the tensor's principal value of largest size. A coupling is the size of eQVzz/h, for the isotope's tabulated quadrupole moment Q (Stone, IAEA, INDC(NDS)-0833, 2021). A site's number counts its element's sites in the structure's order.", "Spin–orbit coupling is left out, which can move the gradients at and beside Tl and I. In our tests it moved some heavy elements' by next to nothing, and Bi's in Bi₂Se₃ by over half.", "We haven't compared a gradient at Tl1 and Tl2 with measurement, so the known error doesn't cover it.", "The remaining notes are on the crystal's structure and ground state.", "The gap of a halide in r²SCAN+rVV10 is typically 25 to 35% too narrow, by our tests.", "With spin–orbit coupling a gap in r²SCAN+rVV10 is usually too narrow, so it needn't be nearer the real one than the gap without."], "structure": {"cell": {"a": 8.65, "c": 21.515}, "sites": [["Rb", "3a", 0, 0, 0], ["Tl", "3a", 0, 0, 0.1985], ["Tl", "3a", 0, 0, 0.7198], ["Y", "3a", 0, 0, 0.5148], ["I", "9b", 0.0624, 0.3605, 0.1032], ["I", "9b", 0.0621, 0.6796, 0.2684]], "relaxed_in": "r²SCAN+rVV10", "starting_structure": "a calculated one from the Alexandria database"}, "values": {"sites": {"Rb": {"Vzz_1e21_V_per_m2": 1.78, "asymmetry": 0.0, "isotope": "87Rb", "quadrupole_coupling_size_MHz": 5.76, "highest_NQR_line_MHz": 2.88}, "Tl1": {"Vzz_1e21_V_per_m2": 3.47, "asymmetry": 0.0}, "Tl2": {"Vzz_1e21_V_per_m2": 2.23, "asymmetry": 0.0}, "Y": {"Vzz_1e21_V_per_m2": -0.36, "asymmetry": 0.0}, "I1": {"Vzz_1e21_V_per_m2": 12.8, "asymmetry": 0.75, "Vzz_axis": "towards a neighbouring Y", "isotope": "127I", "quadrupole_coupling_size_MHz": 213, "highest_NQR_line_MHz": 58.9}, "I2": {"Vzz_1e21_V_per_m2": -11.4, "asymmetry": 0.71, "Vzz_axis": "at 89° to its shortest bond (to Y)", "isotope": "127I", "quadrupole_coupling_size_MHz": 190, "highest_NQR_line_MHz": 52.8}}}, "ground_state": {"method": "r²SCAN+rVV10", "program": "dft", "energy_above_hull_meV_per_atom": 53, "magnetic_order": "none"}, "notes_on_the_results": {"notes": ["By Löwdin's projections, I1's p orbital along the axis of Vzz holds 1.74 electrons, and the two across it 1.82 each on average; I2's p orbital along the axis of Vzz holds 1.87 electrons, and the two across it 1.76 each on average. These counts move charge from anions to cations, so they compare only between sites with like neighbours, and to about 0.03 electron. In our tests an imbalance of under 0.2 electron followed the gradient poorly."]}, "run_times": {"this_property": ["r²SCAN+rVV10 single point with electric field gradients (10 atoms, 98 k-points): 37 s on 4 vCPUs (Intel Xeon).", "r²SCAN+rVV10 single point (10 atoms, 98 k-points): 90 s on 4 vCPUs (Intel Xeon).", "Together these used 8.5 vCPU-minutes."]}}